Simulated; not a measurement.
{"formula": "Ba3In2F12", "space_group": "P4/mbm", "property": "orbital make-up of the electronic states", "method": {"name": "r²SCAN, with Löwdin's projections of the states", "program": "our DFT code", "known_error": "In our tests on 61 crystals, our DFT code and VASP agreed within 0.05 eV on a centre and 1 point on a share nine times in ten, but another choice of orbitals often changes a share by 10 to 60% of itself, and typically moves a centre by 0.1 eV, or by 0.3 for an early metal's d and 0.7 for a metal's p."}, "notes": ["Our DFT code projects the states on free atoms' orbitals, made orthogonal by Löwdin's method, and our own script averages over energy, so counts and shares are approximate.", "A shell's centre is the mean energy of the middle 80% of its filled states, over all its element's atoms, and its marks are the means around their 10% and 90% points. Its count includes its share of the bonds, so a formally empty shell has one too.", "What a shell has below the lowest energy that is counted, as in the 2s bands of N, O and F, is left out, so its count can be short.", "Energies are from the valence-band top, and states are counted down to −12 eV, or −17 for Ba 5p and In 5s. A shell may have gaps between its marks, so its centre is a mean and needn't be a level. Weight in a distant band can pull a mark far out, and the centre too.", "The shares of the highest filled and the lowest empty state are means over any states that are degenerate with them. Those within 0.3 eV can differ, since a flatter band nearby can outweigh that state.", "The empty d shell of Ba is projected on for the shares, and not for the counts.", "The d shell of Ba is wide enough to take in part of the neighbours' states, so its weight in the filled states can be too high.", "These states are calculated without spin–orbit coupling, which would split Ba 5p and In 5p.", "The remaining notes are on the crystal's structure and ground state.", "The gap of a halide in r²SCAN is typically 25 to 35% too narrow, by our tests."], "caution": "Some of these results are doubtful; see the notes after them.", "structure": {"cell": {"a": 9.546, "c": 5.646}, "sites": [["Ba", "2a", 0, 0, 0], ["Ba", "4h", 0.1798, 0.6798, 0.5], ["In", "4g", 0.367, 0.867, 0], ["F", "4f", 0, 0.5, 0.2222], ["F", "4g", 0.2066, 0.7066, 0], ["F", "16l", 0.0564, 0.2264, 0.2581]], "relaxed_in": "r²SCAN", "starting_structure": "a calculated one from the Materials Project"}, "values": {"filled_shells": {"Ba 5p": {"electrons_per_atom": 5.9, "centre_eV": -8.48, "lower_mark_eV": -8.6, "upper_mark_eV": -7.3}, "In 5s": {"electrons_per_atom": 0.4, "centre_eV": -4.2, "lower_mark_eV": -4.5, "upper_mark_eV": -3.7}, "In 5p": {"electrons_per_atom": 0.5, "centre_eV": -2.7, "lower_mark_eV": -4.8, "upper_mark_eV": -1.7}, "F 2p": {"electrons_per_atom": 5.7, "centre_eV": -1.4, "lower_mark_eV": -3.2, "upper_mark_eV": -0.3}}, "shares_within_0.3_eV_of_the_valence_band_top_percent": {"F 2p": 98, "Ba 5d": 1, "the rest": 1}, "shares_within_0.3_eV_of_the_conduction_band_bottom_percent": {"In 5s": 39, "F 2p": 12, "Ba 5d": 2, "In 5p": 2, "the rest": 44}, "shares_of_the_highest_filled_state_percent": {"F 2p": 99, "the rest": 1}, "shares_of_the_lowest_empty_state_percent": {"In 5s": 37, "F 2p": 9, "Ba 5d": 3, "In 5p": 2, "the rest": 49}}, "ground_state": {"method": "r²SCAN", "program": "our DFT code", "energy_above_hull_meV_per_atom": 0, "magnetic_order": "none"}, "notes_on_the_results": {"notes": ["The highest energy at which Ba 5p holds most of the states is −8.30 eV, and the next band begins 3.75 eV above that.", "The rest of the states lies in shells that aren't named, such as most elements' outer s, or in no orbital, as between the atoms. At the conduction-band bottom it is so large that the named shells are a poor description. Most metals' empty p shells aren't projected on, so their neighbours' counts and shares take in part of that weight."]}, "run_times": {"this_property": ["Our DFT code, r²SCAN single point with density of states, 2 runs (34 atoms, 45 k-points, 360-point k-mesh for the density of states): 46 to 55 s each on 16 vCPUs (AMD EPYC).", "Of these, the runs added for the analysis of the shells (methods run: r²SCAN) used 12 vCPU-minutes.", "Of these, the runs added for the analysis of the band edges (methods run: r²SCAN) used 15 vCPU-minutes.", "A calculation may also rest on runs that weren't added for it."]}}